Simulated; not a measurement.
{"formula": "Ti3MoPt", "space_group": "Cmcm", "property": "electric field gradients and quadrupole couplings", "method": {"name": "r²SCAN", "program": "dft", "known_error": "These runs use's own PAW data, which differ from the ground state's."}, "notes": ["The gradients are for atoms at rest. Vzz is the tensor's principal value of largest size. A coupling is the size of eQVzz/h, for the isotope's tabulated quadrupole moment Q (Stone, IAEA, INDC(NDS)-0833, 2021). A site's number counts its element's sites in the structure's order.", "Spin–orbit coupling is left out, which can move the gradients at and beside Pt. In our tests it moved some heavy elements' by next to nothing, and Bi's in Bi₂Se₃ by over half.", "We haven't compared a gradient at Pt with measurement, so the known error doesn't cover it."], "caution": "Some of these results are doubtful; see the notes after them.", "values": {"sites": {"Ti1": {"Vzz_1e21_V_per_m2": 0.12, "asymmetry": 0.18, "isotope": "49Ti", "quadrupole_coupling_size_MHz": 0.689, "highest_NQR_line_MHz": 0.147}, "Ti2": {"Vzz_1e21_V_per_m2": -0.59, "asymmetry": 0.02, "isotope": "49Ti", "quadrupole_coupling_size_MHz": 3.52, "highest_NQR_line_MHz": 0.754}, "Ti3": {"Vzz_1e21_V_per_m2": 2.26, "asymmetry": 0.05, "isotope": "49Ti", "quadrupole_coupling_size_MHz": 13.5, "highest_NQR_line_MHz": 2.9}, "Mo": {"Vzz_1e21_V_per_m2": -2.16, "asymmetry": 0.2, "isotope": "95Mo", "quadrupole_coupling_size_MHz": 1.15, "highest_NQR_line_MHz": 0.341}, "Pt": {"Vzz_1e21_V_per_m2": 4.33, "asymmetry": 0.26, "Vzz_axis": "along b"}}}, "structure": {"cell": {"a": 4.429, "b": 15.888, "c": 4.43}, "sites": [["Ti", "4c", 0, 0.0545, 0.25], ["Ti", "4c", 0, 0.2498, 0.25], ["Ti", "4c", 0, 0.4446, 0.25], ["Mo", "4c", 0, 0.8491, 0.25], ["Pt", "4c", 0, 0.65, 0.25]], "relaxed_in": "r²SCAN", "starting_structure": "a calculated one from the Alexandria database"}, "ground_state": {"method": "r²SCAN", "program": "dft", "energy_above_hull_meV_per_atom": 19, "magnetic_order": "none"}, "notes_on_the_results": {"notes": ["By Löwdin's projections in the DFT code, Pt's d orbitals hold 8.81 electrons, and dxy + dx²−y² − (dxz + dyz)/2 − dz² is +0.01, with z along the axis of Vzz. These counts move charge from anions to cations, so they compare only between sites with like neighbours, and to about 0.03 electron. A positive imbalance makes Vzz more positive, but uneven p orbitals, which aren't counted, often outweigh it.", "The gradient at Pt is what is left of large parts that cancel.", "At Ti1, Ti2, Ti3 and Mo, a coarser mesh of k-points may change the gradient by up to a quarter, or by 0.04 × 10²¹ V/m² where it is small."]}, "run_times": {"this_property": ["r²SCAN single point with electric field gradients (10 atoms, 2,688 k-points): 3.8 min on 4 vCPUs (Intel Xeon).", "r²SCAN single point with electric field gradients on a coarser k-mesh as a check (10 atoms, 1,188 k-points): 83 s on 4 vCPUs (Intel Xeon).", "r²SCAN single point (10 atoms, 576 k-points): 39 s on 4 vCPUs (AMD EPYC).", "Together these used 23 vCPU-minutes."]}}